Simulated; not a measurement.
{"material": "amorphous B₆₇Si₃₃ oxide", "nominal_atomic_percent": {"B": 25.14, "O": 62.48, "Si": 12.38}, "how_its_cells_were_made": "The learned potential PET-MAD-S 1.6 cooled 6 melts of about 100 atoms (starting temperature 3700 to 4500 K) at 100 to 120 K/ps, with its pressure corrected to DFT's, to 45% of their starting temperature, and then to 300 K in a few ps. VASP, in r²SCAN+rVV10 without spin, then relaxed each glass's atoms and volume at 0 K. Springs kept the hot anions from pairing. So fast a quench leaves more disorder than a real glass has, and the composition may really crystallise or unmix.", "caution": "Some of these results are doubtful; see the notes after them.", "cell": "Number 5 of 6. One cell's values scatter about the glass's.", "atoms_in_the_cell": {"B": 24, "O": 60, "Si": 12}, "structure": {"method": "A learned potential's quench, last relaxed in r²SCAN+rVV10 by our DFT code.", "cubic_cell_side_angstrom": 11.169, "positions_angstrom": {"B": [[6.24, 0.17, 5.65], [8.26, 4.86, 9.29], [1.68, 3.93, 3.2], [0.26, 4.74, 6.82], [1.12, 8.61, 7.86], [6.51, 5.74, 11.06], [2.47, 4.1, 7.83], [9.24, 7.15, 9.29], [2.74, 4.5, 1.04], [7.11, 1.92, 0.83], [0.16, 0.37, 5.19], [1.38, 11.01, 7.27], [5.16, 9.52, 8.38], [8.85, 9.41, 8.23], [4.96, 9.15, 5.98], [1.54, 6.34, 3.79], [7.94, 6.96, 3.79], [6.25, 6.99, 1.98], [6.58, 3.1, 2.87], [3.46, 7.23, 5.09], [8.89, 8.6, 0.03], [1.26, 1.01, 0.9], [7.01, 9.32, 9.88], [11.14, 7.1, 6.23]], "O": [[1.81, 3.91, 1.84], [10.75, 8.03, 5.3], [0.91, 0.26, 4.06], [3.2, 3.81, 11.14], [9.18, 8.09, 8.3], [9.1, 1.62, 7.28], [1.37, 9.66, 7.02], [3.7, 1.56, 9.85], [0.65, 7.44, 7.37], [3.81, 4.2, 7.54], [7.53, 8.79, 11.01], [0.22, 0.12, 1.04], [10.68, 3.72, 7.29], [1.06, 8.86, 0.63], [3.9, 6.08, 5.64], [1.43, 2.76, 3.84], [3.23, 5.74, 1.31], [2.88, 10.32, 10.53], [5.34, 8.78, 7.26], [6.72, 7.21, 3.23], [4.13, 8.41, 5.23], [5.37, 10.32, 5.43], [2.31, 7.32, 4.35], [9.03, 7.6, 3.3], [5.45, 2.37, 3.04], [5.7, 9.16, 9.59], [0.78, 0.67, 6.38], [4.15, 3.49, 5.03], [9.47, 7.51, 10.59], [1.61, 4.76, 7.0], [8.44, 3.76, 5.94], [11.0, 9.25, 2.91], [8.34, 3.67, 8.63], [9.6, 9.47, 0.76], [7.52, 11.07, 5.98], [1.89, 5.04, 3.94], [9.55, 10.19, 7.36], [5.23, 6.02, 10.66], [0.36, 6.67, 3.19], [7.32, 5.02, 10.25], [4.35, 10.62, 8.31], [7.3, 2.9, 1.7], [3.21, 7.73, 10.78], [6.08, 4.8, 6.18], [5.81, 1.46, 5.46], [7.82, 9.94, 8.95], [10.86, 5.77, 6.08], [7.02, 4.01, 3.76], [7.0, 1.01, 0.03], [2.0, 3.4, 8.9], [8.01, 6.13, 4.88], [3.45, 1.11, 4.19], [2.2, 1.09, 1.89], [1.33, 8.66, 9.2], [9.12, 5.86, 8.91], [6.94, 6.12, 1.15], [1.95, 0.39, 8.37], [9.98, 0.28, 5.13], [5.05, 7.53, 1.61], [1.35, 1.81, 10.96]], "Si": [[4.69, 2.09, 4.47], [2.55, 2.65, 10.22], [9.02, 0.25, 6.45], [11.08, 9.74, 1.36], [7.36, 4.68, 5.21], [10.58, 7.9, 3.69], [4.46, 4.66, 6.11], [2.01, 1.28, 3.49], [2.11, 8.89, 10.59], [9.14, 3.22, 7.29], [3.25, 0.12, 9.29], [4.16, 6.78, 0.47]]}}, "density": {"method": "The volume that VASP's r²SCAN+rVV10 gave after the learned potential's quench.", "known_error": "It was 4% from the measured density (root mean square) in 45 oxide glasses and dense films.", "g_per_cm3": 1.85}, "thermal_conductivity": {"method": "Calculated by the harmonic theory of Allen and Feldman, in r²SCAN+rVV10 without spin, by our plane-wave PAW DFT code. That relaxed the cell's atoms again at its volume, to 0.003 eV/Å, and found its force constants by perturbation theory, at 500 eV and Γ. They were interpolated to 4×4×4 wavevectors, with the long-ranged forces of the Born charges. A mode's diffusivity sums its couplings to the others by the heat flux, and we gave that sum's delta function a Gaussian's standard deviation of 2 meV, which is four spacings of the lower half of the modes. The modes have Bose–Einstein statistics, and the structure is frozen at every temperature. Anharmonicity, the long free paths of sound waves, any electrons' heat and a film's interfaces are left out.", "known_error": "It usually reads low, and it failed its check on films. For about 55 bulk oxide glasses at room temperature, it gave a median 0.8 of the measured value, and 0.65 to 1.1 for eight in ten. About a quarter of those were measured as diffusivities, which we multiplied by our own heat capacities. For 19 oxide and nitride films the median was 0.8 too, but that range was 0.5 to 1.6, and it predicted the changes between one laboratory's films no better than assuming none. In–Zn and In–Ga–Zn oxides read 0.45 to 0.75, and no oxide of Hf or Zr could be checked. Other temperatures are nearly unchecked, and the cold values can be much lower still, as Si₃N₄'s was at 100 K.", "at_300_k_w_per_m_k": 0.607, "along_x_y_and_z_at_300_k_w_per_m_k": [0.622, 0.649, 0.55], "by_temperature_w_per_m_k": {"100 K": 0.297, "150 K": 0.403, "200 K": 0.486, "250 K": 0.553, "300 K": 0.607, "400 K": 0.69, "500 K": 0.751, "600 K": 0.795}}, "dielectric_response": {"method": "Perturbation theory in r²SCAN+rVV10 by our DFT code, on a shifted 2×2×2 mesh, with the ions' part from the harmonic modes at Γ. One soft mode can dominate that part in a cell.", "known_error": "These weren't themselves checked against measurements. In 356 oxide cells both constants were a median 2% above those of a method in VASP, whose static constant erred by about 25% against measured oxides. That one was 1.6 to 1.8 times too high for five of nine films with much La or Zr, and only 0.4 to 0.6 of the four highest measured constants, those of Nb₂O₅, SrTa₂O₆, LaLuO₃ and a bismuth borate.", "electronic_dielectric_constant": 2.06, "static_dielectric_constant": 3.33, "mean_born_charges_e": {"B": 2.18, "O": -1.53, "Si": 3.29}}, "notes_on_the_results": {"caution": ["In this cell, as last relaxed in r²SCAN+rVV10 by our DFT code, boron has only two neighbours within 2 Å at 1 of 24 sites. The learned potential's fast quench often leaves such atoms, which a real glass needn't have. In r²SCAN+rVV10, cells with them typically have a harmonic mode at 1,800 to 2,100 cm⁻¹, which cells without them lack."]}, "run_times": ["r²SCAN+rVV10 relaxation, perturbation theory with a field and Allen–Feldman sums in our DFT code (96 atoms): 391 s on 16 vCPUs (AMD EPYC)."]}